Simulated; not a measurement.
{"material": "amorphous In₄₇Zn₂₇Zr₁₆Ga₁₀ oxide", "nominal_atomic_percent": {"Ga": 4.09, "In": 19.22, "O": 59.1, "Zn": 11.04, "Zr": 6.54}, "how_its_cells_were_made": "The learned potential PET-MAD-S 1.6 cooled 6 melts of about 100 atoms (starting temperature 3100 to 3600 K) at 69 to 240 K/ps, with its pressure corrected to DFT's, to 45% of their starting temperature, and then to 300 K in a few ps. VASP, in r²SCAN+rVV10 without spin, then relaxed each glass's atoms and volume at 0 K. Springs kept the hot anions from pairing. So fast a quench leaves more disorder than a real glass has, and the composition may really crystallise or unmix.", "cell": "Number 1 of 6. One cell's values scatter about the glass's.", "atoms_in_the_cell": {"Ga": 4, "In": 20, "O": 61, "Zn": 11, "Zr": 7}, "structure": {"method": "A learned potential's quench, last relaxed in r²SCAN+rVV10 by our DFT code.", "cubic_cell_side_angstrom": 10.845, "positions_angstrom": {"Ga": [[1.53, 1.2, 8.81], [3.14, 3.2, 3.41], [5.97, 9.64, 7.15], [7.35, 5.76, 8.0]], "In": [[5.49, 4.96, 10.67], [7.72, 7.96, 10.15], [3.72, 8.55, 5.43], [7.25, 0.05, 1.55], [9.8, 3.05, 7.84], [9.1, 10.65, 9.02], [0.51, 2.53, 0.44], [4.02, 7.06, 8.83], [7.93, 9.52, 4.28], [6.64, 3.67, 2.59], [5.29, 0.97, 4.0], [3.93, 1.5, 0.84], [4.74, 3.9, 6.32], [8.97, 4.65, 4.99], [4.69, 9.0, 1.44], [1.88, 6.54, 0.51], [9.29, 7.93, 6.78], [6.65, 6.7, 5.19], [9.51, 5.1, 10.46], [1.95, 0.42, 3.18]], "O": [[5.87, 5.54, 6.82], [8.48, 0.43, 5.17], [0.12, 4.47, 1.1], [9.03, 10.15, 2.5], [2.57, 4.95, 2.29], [0.35, 0.5, 10.12], [0.41, 1.5, 7.29], [9.76, 8.98, 10.34], [9.09, 2.82, 5.84], [5.92, 1.06, 0.14], [7.2, 9.54, 8.77], [0.4, 0.92, 4.62], [8.1, 4.25, 8.7], [4.91, 10.3, 5.56], [7.23, 8.63, 6.14], [5.59, 5.74, 1.82], [2.07, 8.04, 9.71], [6.72, 8.72, 1.02], [10.12, 9.74, 7.55], [0.55, 7.42, 7.13], [7.51, 1.79, 2.9], [4.54, 8.37, 7.33], [3.49, 5.57, 10.28], [0.52, 6.9, 2.29], [3.25, 1.56, 4.45], [9.81, 3.59, 3.36], [4.8, 2.67, 2.43], [1.64, 3.83, 4.51], [8.77, 6.98, 8.63], [3.31, 2.57, 7.11], [9.65, 2.99, 10.04], [3.82, 10.73, 2.16], [2.21, 2.21, 1.9], [10.5, 1.34, 1.94], [8.07, 7.51, 3.65], [2.02, 9.58, 4.73], [10.65, 5.92, 4.65], [4.51, 9.0, 10.17], [1.1, 9.72, 2.01], [7.18, 4.97, 4.02], [0.51, 5.92, 9.8], [5.08, 7.54, 4.15], [2.97, 5.64, 7.45], [5.57, 3.26, 9.38], [1.67, 2.93, 9.56], [7.22, 3.84, 0.59], [3.19, 0.8, 9.82], [8.36, 6.09, 6.33], [8.18, 1.54, 8.18], [0.5, 4.32, 7.11], [4.27, 4.47, 4.38], [6.21, 10.15, 3.18], [5.9, 2.3, 5.56], [6.13, 6.49, 9.37], [2.2, 10.56, 7.51], [5.31, 0.41, 7.94], [8.48, 0.69, 10.83], [8.41, 6.47, 0.62], [2.52, 6.87, 4.65], [10.09, 8.91, 5.02], [3.22, 7.61, 1.92]], "Zn": [[7.23, 6.91, 2.04], [10.02, 7.55, 3.6], [2.9, 9.72, 9.27], [1.45, 2.74, 6.09], [7.5, 1.66, 6.33], [3.73, 0.7, 6.51], [4.34, 2.01, 8.72], [5.7, 10.45, 9.69], [1.72, 8.24, 3.19], [0.2, 7.78, 9.12], [1.87, 4.69, 8.86]], "Zr": [[0.59, 4.85, 2.99], [10.38, 10.32, 0.98], [0.53, 10.36, 6.08], [1.37, 5.94, 6.17], [4.05, 6.07, 3.16], [9.45, 1.62, 3.74], [7.49, 2.46, 9.98]]}}, "density": {"method": "The volume that VASP's r²SCAN+rVV10 gave after the learned potential's quench.", "known_error": "It was 4% from the measured density (root mean square) in 45 oxide glasses and dense films.", "g_per_cm3": 6.39}, "thermal_conductivity": {"method": "Calculated by the harmonic theory of Allen and Feldman, in r²SCAN+rVV10 without spin, by our plane-wave PAW DFT code. That relaxed the cell's atoms again at its volume, to 0.003 eV/Å, and found its force constants by perturbation theory, at 500 eV and Γ. They were interpolated to 4×4×4 wavevectors, with the long-ranged forces of the Born charges. A mode's diffusivity sums its couplings to the others by the heat flux, and we gave that sum's delta function a Gaussian's standard deviation of 0.96 meV, which is four spacings of the lower half of the modes. The modes have Bose–Einstein statistics, and the structure is frozen at every temperature. Anharmonicity, the long free paths of sound waves, any electrons' heat and a film's interfaces are left out.", "known_error": "It usually reads low, and it failed its check on films. For about 55 bulk oxide glasses at room temperature, it gave a median 0.8 of the measured value, and 0.65 to 1.1 for eight in ten. About a quarter of those were measured as diffusivities, which we multiplied by our own heat capacities. For 19 oxide and nitride films the median was 0.8 too, but that range was 0.5 to 1.6, and it predicted the changes between one laboratory's films no better than assuming none. In–Zn and In–Ga–Zn oxides read 0.45 to 0.75, and no oxide of Hf or Zr could be checked. Other temperatures are nearly unchecked, and the cold values can be much lower still, as Si₃N₄'s was at 100 K.", "at_300_k_w_per_m_k": 0.888, "along_x_y_and_z_at_300_k_w_per_m_k": [0.869, 0.895, 0.901], "by_temperature_w_per_m_k": {"100 K": 0.489, "150 K": 0.651, "200 K": 0.761, "250 K": 0.837, "300 K": 0.888, "400 K": 0.95, "500 K": 0.983, "600 K": 1.0}}, "dielectric_response": {"method": "Perturbation theory in r²SCAN+rVV10 by our DFT code, on a shifted 2×2×2 mesh, with the ions' part from the harmonic modes at Γ. One soft mode can dominate that part in a cell.", "known_error": "These weren't themselves checked against measurements. In 356 oxide cells both constants were a median 2% above those of a method in VASP, whose static constant erred by about 25% against measured oxides. That one was 1.6 to 1.8 times too high for five of nine films with much La or Zr, and only 0.4 to 0.6 of the four highest measured constants, those of Nb₂O₅, SrTa₂O₆, LaLuO₃ and a bismuth borate.", "electronic_dielectric_constant": 4.44, "static_dielectric_constant": 21.1, "mean_born_charges_e": {"Ga": 3.14, "In": 3.32, "O": -2.27, "Zn": 2.2, "Zr": 5.03}}, "notes_on_the_results": {"remarks": ["2 of the 6 melts showed Bragg peaks at first, and ended amorphous only when cooled again, faster."]}, "run_times": ["r²SCAN+rVV10 relaxation, perturbation theory with a field and Allen–Feldman sums in our DFT code (103 atoms): 615 s on 16 vCPUs (AMD EPYC)."]}